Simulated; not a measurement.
{"material": "Cmcm YSi(010) on P4₂/mnm IrO₂(110)", "family": "joints between two conductors", "design": {"substrate": "IrO2", "film": "YSi", "fit": 1}, "method": "One abrupt interface between two stoichiometric slabs in vacuum, at 0 K, with the film strained to the substrate. Indices are on the axes of each space group's standard setting. Each crystal was relaxed beforehand in r²SCAN+rVV10 in VASP. The learned potential PET-MAD ranked its faces and endings, and with D3 chose the arrangement, and but for magnetic metals and some other magnets set the film's thinning and inner displacements and each slab's far face, which DFT holds as they are. r²SCAN+rVV10 in our DFT code (PAW, 480 eV, dipole correction) relaxed up to 6 Å on each side of the interface, and the same atoms of each slab alone, for up to three pairs of endings. The values are those of the pair with the highest work of separation less the cost of its two cuts, which is the potential's less what the bare slabs gain in DFT.", "check_against_measurements": {"summary": "The works were compared with published values for 30 pairs. The 6 pairs of solid elements, whose values rest on estimated surface energies, were 0.27 J/m² off (root mean square), but the 24 of a metal on a carbide, nitride or boride, mostly measured as liquid drops and then raised by 28% (the median by which the solid metals' calculated surface energies exceed their liquids' measured surface tensions), were 1.3 J/m² too high on average, and their differences hardly beat predicting none (1.15 against 1.26 J/m²). The work functions of 41 faces, nearly all of elements, were 0.31 eV off, and 0.11 eV too low on average. Works between other compounds, and the distance, are unchecked. About a fifth of the library was added after this comparison: most of its magnets, ordered alloys and semimetals, every crystal of over 24 atoms, and those with Pr, Nd or a noble gas.", "properties": {"work of separation": {"bar": "missed, with an error in a change of 1.18 J/m², against a bar of 0.45 and 1.44 for predicting no change", "least_change_taken_as_resolved": "1.45 J/m²"}, "contact potential": {"bar": "missed, with an error in a change of 0.41 eV, against a bar of 0.30 and 0.82 for predicting no change", "least_change_taken_as_resolved": "0.45 eV"}}}, "warnings": ["Nothing tests how far the two crystals would react in time, or whether this interface could be grown. Other faces, endings or oxygen contents can give very different values."], "substrate": {"formula": "IrO2", "space_group": "P4_2/mnm", "lattice_lengths_A": [4.47, 4.47, 3.159], "face": "(110)", "cells_in_the_ending": 1, "outer_planes_before_relaxing": "O, Ir₂O₂ at 1.2 Å, O at 2.4 Å", "on_the_relaxed_bare_face": "each element's outermost atom lies at a depth of 0.0 Å for O and 1.2 Å for Ir", "bare_work_function_eV": 6.04}, "film": {"formula": "YSi", "space_group": "Cmcm", "lattice_lengths_A": [4.276, 10.526, 3.837], "face": "(010)", "cells_in_the_ending": 1, "outer_planes_before_relaxing": "Y, Si at 0.7 Å, Si at 2.3 Å, Y at 3.0 Å", "on_the_relaxed_bare_face": "each element's outermost atom lies at a depth of 0.0 Å for Y and 0.6 Å for Si", "note": "The lattice lengths are the unstrained crystal's, and the bare levels the strained film's.", "bare_work_function_eV": 2.46}, "fit": "6 cells of YSi(010) on 5 of IrO₂(110), with [102] along [1-1-2], in 99.8 Å² and 192 atoms; the film is strained by +2.6% and −1.2% in the plane and +0.0% along its normal", "values": {"work_of_separation_J_per_m2": 3.4, "shortest_distance_across_A": 2.1, "contact_potential_eV": -3.57}, "standard_errors": {}, "definitions": {"work_of_separation_J_per_m2": "The energy to part the interface into two relaxed slabs, with the film still strained.", "shortest_distance_across_A": "The shortest distance between an atom of the substrate and one of the film.", "contact_potential_eV": "The film's work function less the substrate's, on the bare faces that join."}, "search": ["the learned potential PET-MAD, with D3's dispersion, relaxed 32 placings, and has a work of separation of 3.52 J/m² for this one", "IrO₂ ends, before relaxing and in one cell of its face, in O, Ir₂O₂ at 1.2 Å, O at 2.4 Å", "YSi ends, before relaxing and in one cell of its face, in Y, Si at 0.7 Å, Si at 2.3 Å, Y at 3.0 Å"], "other_endings": [], "bonding": "shortest distance across 2.10 Å (Y–O, the film's atom first); contacts within 1.17 times their covalent radii and 0.7 Å of both atoms' shortest: Y–O 16.0 per nm² at 2.10–2.68 Å, Y–Ir 6.0 per nm² at 2.66–2.88 Å", "structure": {"cell_A": [[-6.318, 6.322, 0.0], [-9.477, -6.322, 0.0], [0.0, 0.0, 40.32]], "symbols": "O Ir Ir O O O O Ir Ir O O O O Ir Ir O O O O Ir Ir O O O O Ir Ir O O O O Ir Ir O O O O Ir Ir O O O O Ir Ir O O O O Ir Ir O O O O Ir Ir O O O O Ir Ir O O O O Ir Ir O O O O Ir Ir O O O O Ir Ir O O O O Ir Ir O O O O Ir Ir O O O O Ir Ir O O O O Ir Ir O O O O Ir Ir O O O O Ir Ir O O O Y Si Si Y Y Si Si Y Y Si Si Y Y Si Si Y Y Si Si Y Y Si Si Y Y Si Si Y Y Si Si Y Y Si Si Y Y Si Si Y Y Si Si Y Y Si Si Y Y Si Si Y Y Si Si Y Y Si Si Y Y Si Si Y Y Si Si Y Y Si Si Y", "substrate_atoms": 120, "positions_from_the_learned_potential_A": [[-12.64, 0.02, 6.7], [-6.32, -3.14, 7.93], [-11.06, 0.02, 7.85], [-11.06, 1.98, 7.81], [-4.74, -1.94, 7.8], [-12.64, 0.01, 9.1], [-6.32, -3.18, 9.85], [-12.64, -0.0, 11.04], [-11.06, 3.16, 11.05], [-4.74, -1.22, 11.03], [-11.06, 1.21, 11.04], [-6.32, -3.16, 12.27], [-12.64, 0.0, 13.01], [-6.32, -3.17, 14.2], [-11.05, -0.0, 14.29], [-11.05, 1.94, 14.23], [-4.74, -1.95, 14.23], [-12.63, -0.02, 15.54], [-6.34, -3.26, 16.13], [-12.7, 0.01, 17.59], [-11.05, 3.16, 17.31], [-4.77, -1.26, 17.34], [-11.06, 1.22, 17.7], [-6.3, -3.24, 18.59], [-9.48, 0.02, 6.7], [-9.48, 3.18, 7.93], [-7.9, 0.02, 7.85], [-7.9, 1.98, 7.81], [-7.9, 4.38, 7.8], [-9.48, 0.01, 9.1], [-9.48, 3.14, 9.85], [-9.48, -0.0, 11.04], [-7.9, 3.16, 11.05], [-7.9, 5.11, 11.03], [-7.9, 1.21, 11.04], [-9.48, 3.16, 12.27], [-9.48, 0.0, 13.01], [-9.47, 3.16, 14.2], [-7.9, 0.0, 14.28], [-7.9, 1.95, 14.23], [-7.89, 4.37, 14.22], [-9.47, 0.02, 15.58], [-9.45, 3.11, 16.14], [-9.47, -0.02, 17.65], [-7.88, 3.17, 17.38], [-7.93, 5.09, 17.27], [-7.87, 1.22, 17.84], [-9.46, 3.29, 18.59], [-6.32, 0.02, 6.7], [-6.32, 3.18, 7.93], [-4.74, 0.02, 7.85], [-4.74, 1.98, 7.81], [-4.74, 4.38, 7.8], [-6.32, 0.01, 9.1], [-6.32, 3.14, 9.85], [-6.32, -0.0, 11.04], [-4.74, 3.16, 11.05], [-14.21, -1.22, 11.03], [-4.74, 1.21, 11.04], [-6.32, 3.16, 12.27], [-6.32, 0.0, 13.01], [-6.31, 3.15, 14.22], [-4.75, 0.01, 14.22], [-4.74, 1.95, 14.2], [-4.73, 4.36, 14.23], [-6.32, 0.05, 15.48], [-6.3, 3.09, 16.19], [-6.32, -0.09, 17.61], [-4.74, 3.11, 17.43], [-14.27, -1.24, 17.63], [-4.72, 1.15, 17.85], [-6.32, 3.29, 18.75], [-3.16, 0.02, 6.7], [-12.64, -3.14, 7.93], [-1.58, 0.02, 7.85], [-11.06, -4.35, 7.81], [-11.06, -1.94, 7.8], [-3.16, 0.01, 9.1], [-3.16, 3.14, 9.85], [-3.16, -0.0, 11.04], [-11.06, -3.16, 11.05], [-11.06, -1.22, 11.03], [-1.58, 1.21, 11.04], [-3.16, 3.16, 12.27], [-3.16, 0.0, 13.01], [-3.16, 3.15, 14.22], [-1.57, 0.0, 14.2], [-11.05, -4.37, 14.19], [-11.06, -1.96, 14.26], [-3.16, 0.07, 15.35], [-3.19, 3.08, 16.18], [-3.22, -0.11, 17.35], [-11.08, -3.22, 17.38], [-11.09, -1.23, 17.58], [-1.68, 1.15, 17.64], [-3.13, 3.03, 18.75], [-9.48, -6.3, 6.7], [-9.48, -3.14, 7.93], [-14.21, 0.02, 7.85], [-7.9, -4.35, 7.81], [-7.9, -1.94, 7.8], [-9.48, -6.31, 9.1], [-9.48, -3.18, 9.85], [-6.32, 6.32, 11.04], [-7.9, -3.16, 11.05], [-7.9, -1.22, 11.03], [-7.9, -5.11, 11.04], [-9.48, -3.16, 12.27], [0.0, 0.0, 13.01], [-9.48, -3.17, 14.21], [-14.21, -0.01, 14.25], [-7.9, -4.38, 14.2], [-7.9, -1.95, 14.24], [-6.31, 6.31, 15.4], [-9.51, -3.21, 16.15], [-0.09, -0.01, 17.49], [-7.93, -3.27, 17.33], [-7.91, -1.3, 17.57], [-7.99, -5.17, 17.52], [-9.51, -3.15, 18.67], [-8.69, 1.99, 33.62], [-6.32, 3.57, 33.03], [-8.16, 4.09, 31.46], [-5.79, 5.67, 30.76], [-8.16, 4.09, 28.46], [-6.84, 1.46, 27.78], [-1.31, -0.13, 26.18], [-6.31, 3.56, 25.51], [-8.73, 1.98, 23.12], [-6.34, 3.55, 22.63], [-8.18, 4.07, 21.12], [-5.71, 5.23, 19.83], [-13.42, -1.17, 33.62], [-11.06, 0.41, 33.03], [-12.9, 0.93, 31.46], [-10.53, 2.51, 30.76], [-12.89, 0.93, 28.46], [-11.58, -1.71, 27.78], [-6.05, -3.29, 26.18], [-11.05, 0.4, 25.51], [-13.42, -1.2, 23.19], [-11.11, 0.38, 22.47], [-13.01, 0.77, 21.0], [-10.85, 2.29, 19.83], [-6.05, -3.28, 33.62], [-3.68, -1.7, 33.03], [-5.53, -1.18, 31.46], [-3.16, 0.4, 30.76], [-5.52, -1.18, 28.46], [-10.53, 2.51, 27.78], [-5.0, 0.93, 26.18], [-3.68, -1.71, 25.51], [-6.07, -3.28, 23.09], [-3.68, -1.72, 22.59], [-5.4, -1.07, 21.0], [-3.01, 0.94, 19.73], [-1.32, -0.12, 33.62], [-8.42, -4.86, 33.03], [-10.27, -4.34, 31.46], [-7.89, -2.76, 30.76], [-10.26, -4.34, 28.46], [-5.79, 5.67, 27.78], [-9.74, -2.23, 26.18], [-8.42, -4.87, 25.51], [-1.31, -0.13, 23.15], [-8.42, -4.89, 22.57], [-10.22, -4.26, 21.15], [-7.82, -2.21, 19.75], [-9.74, -2.23, 33.62], [-7.37, -0.65, 33.03], [-9.21, -0.12, 31.46], [-6.84, 1.45, 30.76], [-9.21, -0.13, 28.46], [-7.89, -2.76, 27.78], [-8.68, 1.98, 26.18], [-7.37, -0.65, 25.51], [-9.69, -2.2, 23.13], [-7.33, -0.61, 22.47], [-9.25, -0.02, 20.94], [-6.83, 1.48, 19.9], [-5.0, 0.93, 33.62], [-2.63, 2.51, 33.03], [-4.48, 3.04, 31.46], [-11.58, -1.71, 30.76], [-4.47, 3.04, 28.46], [-3.15, 0.4, 27.78], [-13.42, -1.18, 26.18], [-2.63, 2.51, 25.51], [-4.97, 0.91, 23.18], [-2.6, 2.5, 22.65], [-4.47, 3.02, 21.27], [-11.4, -1.73, 19.76]], "relaxed_positions_A": [[-12.64, 0.02, 6.7], [-6.32, -3.14, 7.93], [-11.06, 0.02, 7.85], [-11.06, 1.98, 7.81], [-4.74, -1.94, 7.8], [-12.64, 0.01, 9.1], [-6.32, -3.18, 9.85], [-12.64, -0.0, 11.04], [-11.06, 3.16, 11.05], [-4.74, -1.22, 11.03], [-11.06, 1.21, 11.04], [-6.32, -3.16, 12.27], [-12.64, 0.0, 13.01], [-6.33, -3.16, 14.2], [-11.05, -0.01, 14.27], [-11.06, 1.94, 14.21], [-4.74, -1.94, 14.24], [-12.63, -0.01, 15.5], [-6.36, -3.26, 16.12], [-12.72, -0.01, 17.56], [-11.09, 3.14, 17.3], [-4.81, -1.28, 17.43], [-11.09, 1.2, 17.74], [-6.33, -3.25, 18.61], [-9.48, 0.02, 6.7], [-9.48, 3.18, 7.93], [-7.9, 0.02, 7.85], [-7.9, 1.98, 7.81], [-7.9, 4.38, 7.8], [-9.48, 0.01, 9.1], [-9.48, 3.14, 9.85], [-9.48, -0.0, 11.04], [-7.9, 3.16, 11.05], [-7.9, 5.11, 11.03], [-7.9, 1.21, 11.04], [-9.48, 3.16, 12.27], [-9.48, 0.0, 13.01], [-9.48, 3.16, 14.2], [-7.9, 0.01, 14.26], [-7.91, 1.95, 14.22], [-7.91, 4.38, 14.24], [-9.49, 0.02, 15.56], [-9.49, 3.1, 16.13], [-9.51, -0.04, 17.66], [-7.93, 3.15, 17.36], [-7.98, 5.06, 17.32], [-7.9, 1.19, 17.78], [-9.5, 3.21, 18.57], [-6.32, 0.02, 6.7], [-6.32, 3.18, 7.93], [-4.74, 0.02, 7.85], [-4.74, 1.98, 7.81], [-4.74, 4.38, 7.8], [-6.32, 0.01, 9.1], [-6.32, 3.14, 9.85], [-6.32, -0.0, 11.04], [-4.74, 3.16, 11.05], [-14.21, -1.22, 11.03], [-4.74, 1.21, 11.04], [-6.32, 3.16, 12.27], [-6.32, 0.0, 13.01], [-6.33, 3.16, 14.22], [-4.75, 0.02, 14.22], [-4.76, 1.96, 14.19], [-4.74, 4.37, 14.24], [-6.33, 0.06, 15.47], [-6.33, 3.1, 16.18], [-6.36, -0.11, 17.6], [-4.77, 3.08, 17.39], [-14.3, -1.26, 17.56], [-4.78, 1.12, 17.69], [-6.36, 3.26, 18.68], [-3.16, 0.02, 6.7], [-12.64, -3.14, 7.93], [-1.58, 0.02, 7.85], [-11.06, -4.35, 7.81], [-11.06, -1.94, 7.8], [-3.16, 0.01, 9.1], [-3.16, 3.14, 9.85], [-3.16, -0.0, 11.04], [-11.06, -3.16, 11.05], [-11.06, -1.22, 11.03], [-1.58, 1.21, 11.04], [-3.16, 3.16, 12.27], [-3.16, 0.0, 13.01], [-3.17, 3.16, 14.22], [-1.57, 0.01, 14.19], [-11.05, -4.36, 14.17], [-11.06, -1.95, 14.26], [-3.14, 0.22, 15.35], [-3.2, 3.08, 16.17], [-3.28, -0.15, 17.32], [-11.09, -3.24, 17.35], [-11.12, -1.25, 17.6], [-1.7, 1.13, 17.57], [-3.15, 3.06, 18.7], [-9.48, -6.3, 6.7], [-9.48, -3.14, 7.93], [-14.21, 0.02, 7.85], [-7.9, -4.35, 7.81], [-7.9, -1.94, 7.8], [-9.48, -6.31, 9.1], [-9.48, -3.18, 9.85], [-6.32, 6.32, 11.04], [-7.9, -3.16, 11.05], [-7.9, -1.22, 11.03], [-7.9, -5.11, 11.04], [-9.48, -3.16, 12.27], [0.0, 0.0, 13.01], [-9.48, -3.16, 14.2], [-14.2, -0.01, 14.22], [-7.9, -4.38, 14.19], [-7.9, -1.94, 14.25], [-6.3, 6.35, 15.37], [-9.52, -3.21, 16.14], [-0.13, -0.03, 17.4], [-7.96, -3.28, 17.31], [-7.94, -1.32, 17.64], [-8.01, -5.18, 17.5], [-9.52, -3.16, 18.64], [-8.71, 2.02, 33.63], [-6.34, 3.6, 33.04], [-8.19, 4.13, 31.47], [-5.82, 5.7, 30.76], [-8.18, 4.12, 28.47], [-6.87, 1.49, 27.79], [-1.34, -0.09, 26.19], [-6.34, 3.6, 25.51], [-8.76, 2.03, 23.13], [-6.38, 3.59, 22.61], [-8.21, 4.16, 21.1], [-5.69, 5.16, 19.72], [-13.45, -1.14, 33.63], [-11.08, 0.44, 33.04], [-12.93, 0.97, 31.47], [-10.55, 2.54, 30.76], [-12.92, 0.96, 28.47], [-11.61, -1.67, 27.79], [-6.08, -3.25, 26.19], [-11.08, 0.44, 25.51], [-13.45, -1.18, 23.2], [-11.13, 0.42, 22.51], [-13.05, 0.74, 21.03], [-10.88, 2.31, 19.88], [-6.08, -3.25, 33.63], [-3.71, -1.67, 33.04], [-5.56, -1.14, 31.47], [-3.18, 0.44, 30.76], [-5.55, -1.14, 28.47], [-10.55, 2.54, 27.79], [-5.03, 0.96, 26.19], [-3.71, -1.67, 25.51], [-6.1, -3.23, 23.1], [-3.7, -1.66, 22.6], [-5.42, -1.0, 20.98], [-3.0, 1.02, 19.7], [-1.34, -0.08, 33.63], [-8.45, -4.83, 33.04], [-10.29, -4.3, 31.47], [-7.92, -2.73, 30.76], [-10.29, -4.3, 28.47], [-5.81, 5.71, 27.79], [-9.76, -2.2, 26.19], [-8.45, -4.83, 25.51], [-1.33, -0.1, 23.17], [-8.45, -4.85, 22.59], [-10.26, -4.25, 21.16], [-7.86, -2.28, 19.82], [-9.77, -2.19, 33.63], [-7.4, -0.61, 33.04], [-9.24, -0.09, 31.47], [-6.87, 1.49, 30.76], [-9.24, -0.09, 28.47], [-7.92, -2.72, 27.79], [-8.71, 2.02, 26.19], [-7.39, -0.62, 25.51], [-9.72, -2.16, 23.15], [-7.35, -0.57, 22.48], [-9.27, -0.01, 20.97], [-6.89, 1.52, 19.89], [-5.03, 0.97, 33.63], [-2.66, 2.55, 33.04], [-4.5, 3.07, 31.47], [-11.61, -1.67, 30.76], [-4.5, 3.07, 28.47], [-3.18, 0.44, 27.79], [-13.45, -1.14, 26.19], [-2.66, 2.54, 25.51], [-5.0, 0.94, 23.2], [-2.62, 2.52, 22.66], [-4.49, 3.04, 21.27], [-11.43, -1.73, 19.78]], "largest_force_eV_per_A": 0.038}, "run_times": ["structure search with the learned potential PET-MAD and D3 (192 atoms): 623 s on 16 vCPUs (AMD EPYC).", "r²SCAN+rVV10 relaxation of a slab in our DFT code, 2 runs (120 to 192 atoms): 94 to 662 s each on 16 vCPUs (AMD EPYC, Intel Xeon).", "r²SCAN+rVV10 single point of a slab in our DFT code (192 atoms): 613 s on 60 vCPUs (AMD EPYC).", "r²SCAN+rVV10 single point of a slab in our DFT code (120 atoms): 92 s on 16 vCPUs (AMD EPYC).", "r²SCAN+rVV10 relaxation of a slab in our DFT code (72 atoms): 129 s on 16 vCPUs (AMD EPYC).", "r²SCAN+rVV10 single point of a slab in our DFT code (72 atoms): 150 s on 16 vCPUs (AMD EPYC)."]}